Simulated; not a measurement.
{"formula": "DyNi2B2C", "space_group": "I4/mmm", "property": "plasma frequency and Fermi velocity", "method": {"name": "r²SCAN", "program": "Our DFT code and BoltzTraP2 26.3.1", "known_error": "In our tests on 28 metals, its plasma frequencies missed the measured ones by 13% in the median and were mostly too high, most of all in the magnets Fe and FeSn, at 1.7 and 2.6 times the measured."}, "notes": ["BoltzTraP2 interpolated the bands from 712 irreducible k-points. The sums over the Fermi surface are at 300 K, without spin–orbit coupling. The plasma frequency is Drude's, unscreened. All electrons are taken to have one mean free path λ, which isn't calculated. Correlations that make electrons heavier are left out.", "The remaining notes are on the crystal's structure and ground state.", "Dy is calculated as trivalent, with its 4f electrons held in the core, so their moment and levels are left out. Its PAW file is pslibrary's, regenerated with an added f projector that was set by agreement with VASP."], "structure": {"cell": {"a": 3.52, "c": 10.36}, "sites": [["Dy", "2a", 0, 0, 0], ["Ni", "4d", 0, 0.5, 0.25], ["B", "4e", 0, 0, 0.356], ["C", "2b", 0, 0, 0.5]], "relaxed_in": "r²SCAN", "starting_structure": "a calculated one from the Materials Project"}, "values": {"plasma_frequency_eV": 4.77, "rms_fermi_velocity_1e5_m_per_s": 4.09, "resistivity_times_mean_free_path_1e-16_ohm_m2": 10.0, "lowest_plasma_frequency_eV": 4.31, "highest_plasma_frequency_eV": 4.99, "resistivity_times_mean_free_path_along_best_axis_1e-16_ohm_m2": 9.22, "resistivity_times_mean_free_path_along_worst_axis_1e-16_ohm_m2": 12.1}, "ground_state": {"method": "r²SCAN", "program": "our DFT code", "energy_above_hull_meV_per_atom": 0, "magnetic_order_without_4f_moments": "none"}, "notes_on_the_results": {"notes": ["The plasma frequency is 4.99 eV in the ab plane and 4.31 along c, with a root mean square of 4.77.", "The resistivity times λ is 9.22 × 10⁻¹⁶ Ω m² in the ab plane and 12.1 along c, with a harmonic mean of 10.0."]}, "run_times": {"this_property": ["Our DFT code, r²SCAN single point with band energies, 4 runs (6 atoms, 800 k-points): from 9 s (bands at 108 k-points) to 11 s (bands at 320 k-points) on 4 vCPUs (AMD EPYC), summing to 42 s.", "Our DFT code, r²SCAN single point with band energies (6 atoms, 800 k-points, bands at 712 k-points): 9 s on 16 vCPUs (AMD EPYC).", "BoltzTraP2, band interpolation and Boltzmann transport, 3 runs (6 atoms, 4 bands): from 7 s (108 irreducible k-points) to 14 s (712 irreducible k-points) on 4 vCPUs (Intel Xeon), summing to 29 s.", "Together these used 7.1 vCPU-minutes."]}}